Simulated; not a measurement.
{"formula": "NiCN2", "space_group": "P6_3/mmc", "property": "phonon spectrum", "method": {"name": "harmonic phonons by finite displacements in r²SCAN", "program": "The DFT code for the forces and phonopy 4.13 for the interpolation, with our own scripts for the force constants and sums", "known_error": "In our tests of r²SCAN on magnetic insulators, mostly with a U, the highest optical frequency at Γ, without any longitudinal shift, was typically 1% from the measured one and at worst 35% (17 crystals), and the entropy, which lacks the spins' part, up to 22% too low (4)."}, "notes": ["The force constants are from frozen waves at 8 distinct wavevectors, on a superlattice that is at least 10 Å across.", "The LO–TO splitting is from Born charges and ε∞ found by perturbation theory with PBEsol+U, on the crystal as relaxed in PBEsol+U, with a U of 6.2 eV on Ni, so the longitudinal modes and the highest frequency are less sure than the rest.", "The optical frequencies at Γ are without the shift of the longitudinal modes.", "The sums over the modes are given whether or not the crystal survives to each temperature, and leave out anharmonicity, thermal expansion and the spins' part.", "An instability between the calculated wavevectors could be missed, as could a weak one to a uniform strain.", "The Debye temperature is that of a Debye spectrum with the same mean frequency, and can lie far from the usual one, which rests on the sound waves.", "The dispersion's lines are in the reciprocal axes of the conventional cell, and run from Γ up to the wave that doubles the primitive cell. A point with * is interpolated, which is least sure for the lowest branches, and can make a real mode imaginary. At ζ = 0 the longitudinal modes have their shift for that direction.", "The remaining notes are on the crystal's structure and ground state.", "A non-collinear magnetic order, of which none was calculated, may be lower.", "r²SCAN can choose the wrong magnetic order, or give one to a crystal that really has none."], "caution": "The crystal's structure or ground state is in some doubt; see the notes after the results.", "structure": {"cell": {"a": 3.13, "c": 9.236}, "sites": [["Ni", "2a", 0, 0, 0], ["C", "2c", "1/3", "2/3", 0.25], ["N", "4f", "1/3", "2/3", 0.1172]], "relaxed_in": "r²SCAN", "starting_structure": "a measured one from the Crystallography Open Database"}, "values": {"has_imaginary_modes": false, "highest_frequency_cm-1": 2174, "optical_frequencies_at_gamma_cm-1": [57, 57, 247, 247, 252, 279, 279, 286, 286, 308, 330, 330, 379, 645, 645, 650, 650, 1293, 1315, 2029, 2142], "highest_longitudinal_frequency_at_gamma_cm-1": 2174, "frequencies_at_zone_boundary_cm-1": {"A": [39, 39, 39, 39, 172, 172, 258, 258, 258, 258, 314, 314, 314, 314, 383, 383, 648, 648, 648, 648, 1304, 1304, 2144, 2144], "M": [168, 175, 177, 192, 235, 236, 236, 265, 267, 311, 315, 344, 360, 372, 391, 426, 652, 660, 684, 684, 1295, 1305, 2007, 2016], "L": [172, 172, 182, 182, 244, 244, 248, 248, 285, 285, 341, 341, 360, 360, 409, 409, 656, 656, 684, 684, 1300, 1300, 2014, 2014]}, "dispersion_cm-1": {"(ζ, 0, 0)": {"ζ = 0": [0, 0, 0, 57, 57, 247, 247, 252, 279, 279, 286, 308, 330, 330, 352, 379, 645, 645, 650, 663, 1293, 1315, 2029, 2142], "ζ = 1/8*": [42, 56, 81, 99, 107, 237, 250, 268, 279, 283, 290, 318, 332, 342, 354, 377, 647, 651, 652, 665, 1293, 1314, 2025, 2123], "ζ = 1/4*": [95, 108, 123, 172, 185, 215, 250, 273, 283, 299, 303, 330, 341, 360, 362, 388, 650, 655, 666, 671, 1293, 1311, 2016, 2079], "ζ = 3/8*": [148, 150, 159, 198, 215, 243, 245, 256, 273, 311, 319, 333, 355, 368, 381, 415, 652, 658, 678, 680, 1294, 1307, 2008, 2036], "ζ = 1/2": [168, 175, 177, 192, 235, 236, 236, 265, 267, 311, 315, 344, 360, 372, 391, 426, 652, 660, 684, 684, 1295, 1305, 2007, 2016]}, "(ζ, ζ, 0)": {"ζ = 0": [0, 0, 0, 57, 57, 247, 247, 252, 279, 279, 286, 308, 330, 330, 352, 379, 645, 645, 650, 663, 1293, 1315, 2029, 2142], "ζ = 1/6": [111, 133, 143, 184, 201, 207, 268, 275, 278, 303, 309, 319, 344, 360, 376, 391, 654, 655, 670, 671, 1293, 1309, 2013, 2064], "ζ = 1/4*": [169, 186, 194, 194, 217, 244, 252, 286, 294, 301, 314, 334, 354, 366, 390, 411, 663, 663, 676, 679, 1296, 1304, 2005, 2019], "ζ = 1/3": [181, 196, 218, 218, 234, 234, 262, 262, 297, 321, 321, 328, 367, 376, 376, 414, 672, 673, 673, 674, 1299, 1299, 2003, 2003], "ζ = 1/2": [168, 175, 177, 192, 235, 236, 236, 265, 267, 311, 315, 344, 360, 372, 391, 426, 652, 660, 684, 684, 1295, 1305, 2007, 2016]}, "(0, 0, ζ)": {"ζ = 0": [0, 0, 0, 57, 57, 247, 247, 252, 279, 279, 286, 286, 330, 330, 379, 408, 645, 645, 650, 650, 1293, 1315, 2142, 2174], "ζ = 1/8*": [11, 11, 45, 56, 56, 247, 248, 248, 275, 275, 291, 291, 329, 329, 378, 405, 645, 645, 650, 650, 1294, 1314, 2141, 2171], "ζ = 1/4*": [21, 21, 52, 52, 89, 231, 250, 250, 269, 269, 298, 298, 325, 325, 377, 399, 646, 646, 650, 650, 1297, 1312, 2140, 2163], "ζ = 3/8*": [30, 30, 46, 46, 133, 206, 254, 254, 263, 263, 306, 306, 320, 320, 379, 391, 647, 647, 649, 649, 1300, 1308, 2140, 2152], "ζ = 1/2": [39, 39, 39, 39, 172, 172, 258, 258, 258, 258, 314, 314, 314, 314, 383, 383, 648, 648, 648, 648, 1304, 1304, 2144, 2144]}}, "density_of_states": {"bin_width_cm-1": 200, "percent_of_modes": [17, 47, 2, 17, 0, 0, 8, 0, 0, 0, 8]}, "mean_frequency_cm-1": 568, "mean_frequency_by_element_cm-1": {"Ni": 207, "C": 862, "N": 601}, "debye_temperature_of_the_mean_frequency_K": 1089, "widest_gap_cm-1": 688, "branch_groups": [{"branches": 16, "range_cm-1": [0, 426], "kinetic_energy_percent": {"N": 49, "Ni": 37, "C": 13}}, {"branches": 4, "range_cm-1": [645, 684], "kinetic_energy_percent": {"C": 61, "N": 39}}, {"branches": 2, "range_cm-1": [1293, 1315], "kinetic_energy_percent": {"N": 100}}, {"branches": 2, "range_cm-1": [2003, 2174], "kinetic_energy_percent": {"C": 72, "N": 28}}], "zero_point_energy_meV_per_atom": 105.6, "vibrational_free_energy_meV_per_atom": {"50 K": 106, "100 K": 105, "200 K": 98, "298 K": 85, "600 K": 15, "1000 K": -128}, "vibrational_entropy_J_per_K_mol_atoms": {"50 K": 0.5, "100 K": 2.9, "200 K": 9.5, "298 K": 15.4, "600 K": 28.5, "1000 K": 39.7}, "isochoric_heat_capacity_J_per_K_mol_atoms": {"50 K": 1.5, "100 K": 6.1, "200 K": 13.0, "298 K": 16.4, "600 K": 20.8, "1000 K": 22.9}, "isochoric_specific_heat_at_298_K_J_per_g_K": 0.664, "mean_on_site_force_constant_N_per_m": {"Ni": 167, "C": 855, "N": 494}, "rms_displacement_along_one_axis_at_298_K_Å": {"Ni": 0.072, "C": 0.076, "N": 0.084}, "rms_displacement_along_one_axis_at_0_K_Å": {"Ni": 0.04, "C": 0.054, "N": 0.057}, "rms_displacement_by_axis_at_298_K_Å": {"Ni": {"c": 0.068, "perpendicular to c": 0.074}, "C": {"c": 0.067, "perpendicular to c": 0.08}, "N": {"c": 0.069, "perpendicular to c": 0.09}}}, "measured": ["Measured: highest zone-centre phonon 2040 cm⁻¹ (powder, infrared absorption in KBr)."], "ground_state": {"method": "r²SCAN", "program": "dft", "energy_above_hull_meV_per_atom": 48, "magnetic_order": "antiferromagnetic"}, "notes_on_the_results": {"notes": ["The zone's boundary is listed only where a wave doubles the cell. The softest mode there has 64% of its kinetic energy on Ni and 29% on N, and moves the atoms mostly perpendicular to c.", "The forces are those of its calculated antiferromagnetic order at 0 K.", "The remaining notes are on the crystal's structure and ground state.", "Without a U, the gap in r²SCAN of a compound with moments on an open d shell can be several times too narrow."]}, "run_times": {"this_property": ["r²SCAN single point (8 atoms, 432 k-points, spin-polarised): 14 s on 4 vCPUs (AMD EPYC).", "r²SCAN single point, 30 runs (spin-polarised): from 13 s (8 atoms, 432 k-points) to 2.2 min (48 atoms, 72 k-points) on 16 vCPUs (AMD EPYC), summing to 24 min.", "PBEsol+U single point, 2 runs (8 atoms, spin-polarised): 5 s (192 k-points) and 9 s (576 k-points) on 4 vCPUs (AMD EPYC).", "PBEsol+U relaxation (8 atoms, 192 k-points, spin-polarised, 7 steps): 10 s on 4 vCPUs (AMD EPYC).", "PBEsol+U single point with band energies, 3 runs (8 atoms, 576 k-points, spin-polarised): from 10 s (bands at 63 k-points) to 14 s (bands at 123 k-points) on 4 vCPUs (AMD EPYC), summing to 34 s.", "PBEsol+U DFPT permittivity and Born charges with their ground state (8 atoms, 243 k-points, 400-point k-mesh for the field's response in a reduced basis, 784-point k-mesh for the sum of the electric susceptibility, spin-polarised): 1.7 min on 16 vCPUs (AMD EPYC).", "phonopy, phonon spectrum and thermal properties from given force constants (8 atoms): 3 s on 4 vCPUs (Intel Xeon).", "phonopy, phonon density of states from given force constants (8 atoms): 2 s on 4 vCPUs (Intel Xeon).", "phonopy, phonon dispersion from given force constants (8 atoms): 2 s on 4 vCPUs (Intel Xeon).", "Together these used 7.1 vCPU-hours."]}}